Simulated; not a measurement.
{"formula": "InSn2VCl8", "space_group": "P-1", "property": "relaxed structure and formation energy", "method": {"name": "r²SCAN+U+rVV10 (U = 1 eV on V)", "program": "dft", "known_error": "On oxides and halides with a U in our tests, it missed measured formation enthalpies by 0.03 eV per atom and volumes by 2% on average. Its competing phases and elements may have used any of our builds. Put on one zero, their energies agreed within 0.13 meV per atom in nine of ten, but about one magnetic run in fifty ended in another state."}, "notes": ["A learned potential took the relaxation's first steps, and DFT finished it. No distortion of lower symmetry was looked for, except any that an order of spins or orbitals brings, so the crystal may be unstable against one.", "The values with spin–orbit coupling rest on a further run, with no atom moved and the spins started along c. All the others leave it out.", "The hull is built from a list of measured and predicted phases of these elements, in the same method. Most of those were relaxed by a learned potential and then loosely by DFT, which in a few left the potential's cell as it was.", "The energies of the metals with a U, and of O₂, F₂ and Cl₂, each have a shift that is fitted to measured formation enthalpies.", "A label such as Cl1 counts that element's sites, in the structure's order.", "Our list of phases has no other structure of this formula, so none was compared.", "In our tests on five chlorides and bromides, the gap in r²SCAN with a U was up to 1.5 eV too narrow.", "r²SCAN+U+rVV10 can choose the wrong magnetic order, or give one to a crystal that really has none."], "caution": "Some of these results are doubtful; see the notes after them.", "structure": {"cell": {"a": 6.35, "b": 6.502, "c": 8.199, "alpha": 88.88, "beta": 71.71, "gamma": 96.58}, "sites": [["In", "1a", 0, 0, 0], ["Sn", "2i", 0.3661, 0.4513, 0.2694], ["V", "1b", 0, 0, 0.5], ["Cl", "2i", 0.1, 0.7044, 0.6148], ["Cl", "2i", 0.2115, 0.2109, 0.6365], ["Cl", "2i", 0.2508, 0.5595, 0.0048], ["Cl", "2i", 0.3324, 0.042, 0.2377]], "relaxed_in": "r²SCAN+U+rVV10 (U = 1 eV on V)", "before_relaxation": {"source": "a calculated one from the Alexandria database", "space_group": "P-1", "cell": {"a": 6.206, "b": 7.34, "c": 8.512, "alpha": 77.55, "beta": 74.9, "gamma": 87.7}, "sites": [["In", "1a", 0, 0, 0], ["Sn", "2i", 0.4572, 0.3942, 0.2674], ["V", "1b", 0, 0, 0.5], ["Cl", "2i", 0.1858, 0.7164, 0.5895], ["Cl", "2i", 0.1939, 0.1713, 0.6237], ["Cl", "2i", 0.252, 0.6182, 0.0138], ["Cl", "2i", 0.3008, 0.0755, 0.2424]]}}, "values": {"formation_energy_eV_per_atom": -1.207, "energy_above_hull_meV_per_atom": 86, "band_gap_eV": 1.15, "gap_is_direct": false, "least_direct_gap_eV": 1.22, "density_g_per_cm3": 3.58, "volume_Å3_per_atom": 26.56, "magnetic_order": "ferromagnetic", "kind_of_order_is_decided_in_this_method": false, "net_moment_μB_per_formula_unit": 2.0, "formation_energy_with_spin_orbit_eV_per_atom": -1.201, "band_gap_with_spin_orbit_eV": 1.15, "dimensions_of_bonding": 3, "is_polar": false, "nearest_neighbours_Å": {"V–Cl": 2.35, "Sn–Cl": 2.61, "In–Cl": 3.08}, "neighbours": {"In": "8 Cl at 3.08 to 3.65 Å [2 more Cl at 3.81 Å]", "Sn": "5 Cl at 2.61 to 3.17 Å [1 more Cl at 3.38 Å]", "V": "6 Cl (2 at 2.35, 2 at 2.36 and 2 at 2.48 Å) [VCl₆ octahedron, angles 85 to 95°]", "Cl1 and Cl4": "1 V at 2.36 to 2.48 Å, 1 Sn at 2.67 to 2.86 Å (V–Cl–Sn 87 to 89°) and 1 In at 3.29 to 3.65 Å", "Cl2": "1 V at 2.35 Å, 1 In at 3.08 Å and 1 Sn at 3.17 Å", "Cl3": "2 Sn at 2.61 and 2.75 Å (104° apart) and 1 In at 3.44 Å"}, "shortest_distances_of_other_pairs_Å": {"Sn–V": 3.61}, "lowest_mixture_of_other_formulas": [{"formula": "SnCl2", "space_group": "Pnma", "share_of_atoms": 0.375, "formation_energy_eV_per_atom": -1.144, "structure_is_from": "the Materials Project"}, {"formula": "InCl3", "space_group": "C2/m", "share_of_atoms": 0.333, "formation_energy_eV_per_atom": -1.377, "structure_is_by_analogy": true}, {"formula": "VCl2", "space_group": "P-3m1", "share_of_atoms": 0.25, "formation_energy_eV_per_atom": -1.623, "structure_is_from": "the Materials Project"}, {"formula": "Sn", "share_of_atoms": 0.042}], "energy_above_that_mixture_meV_per_atom": 86}, "notes_on_the_results": {"notes": ["The lowest orders that were compared lie within 1 meV per magnetic atom of each other, so in this method the crystal would order only below about 10 K, if at all, unless other pairs of spins couple more strongly.", "The crystal's relaxation moved far from the starting structure.", "Through its 8 Cl, In shares faces with 2 V, edges with 2 Sn, and corners with 6 Sn. Through its 5 Cl, Sn shares a face with 1 V, edges with 1 In and 1 Sn, and corners with 3 In. Through its 6 Cl, V shares faces with 2 In and 2 Sn.", "The formation energy is relative to fcc In, grey Sn, V's fitted energy and Cl₂'s fitted energy.", "The magnetic order is undecided, since the lowest states are too close to rank with confidence.", "The gap depends on the order: in r²SCAN+U+rVV10 and on the same k-points, another state, with opposed spins and no net moment, has a gap that is 0.10 eV wider.", "Occupations of the d shells' natural orbitals, out of 1 for each spin, with U = 1 eV on V: V, majority 0.99 × 2, 0.34, 0.23, 0.17 and minority 0.25, 0.20, 0.10, 0.07, 0.06.", "The electrons with a U may settle in several states, and this is the lowest that a search found in this cell.", "The band gap is indirect, from a point near k = (−0.31, 0.22, 0.14) to the zone-boundary point k = (0, 0, 0.5). Both edges of the gap belong to the majority spin. The least direct gap within one spin lies at the zone-boundary point k = (0.5, 0, 0). Here k is in the reciprocal axes of the conventional cell."]}, "run_times": {"relaxation_and_ground_state": ["The learned potential PET-OMat, first guess at the structure, which DFT may not use (12 atoms): 8 s on 4 vCPUs (Intel Xeon).", "r²SCAN+U+rVV10 single point, 21 runs (spin-polarised): from 7 s (12 atoms, 36 k-points, light settings) to 54 s (24 atoms, 48 k-points, light settings) on 16 vCPUs (Intel Xeon), summing to 7.5 min.", "r²SCAN+U+rVV10 single point, 3 runs (12 atoms, light settings): from 14 s (18 k-points, spin-polarised) to 30 s (36 k-points) on 4 vCPUs (Intel Xeon), summing to 61 s.", "r²SCAN+U+rVV10 search for the lowest filling of the orbitals, 2 runs (12 atoms, spin-polarised, light settings): 35 s (12 k-points) and 2.4 min (8 k-points) on 4 vCPUs (Intel Xeon).", "r²SCAN+U+rVV10 relaxation, 5 runs (spin-polarised): from 25 s (12 atoms, 72 k-points, 2 steps) to 1.7 min (12 atoms, 60 k-points, 11 steps) on 16 vCPUs (Intel Xeon), summing to 4.8 min.", "r²SCAN+U+rVV10 single point with band energies, 4 runs (12 atoms, spin-polarised): from 9 s (18 k-points, bands at 18 k-points) to 46 s (144 k-points, bands at 146 k-points) on 16 vCPUs (Intel Xeon), summing to 2.0 min.", "r²SCAN+U+rVV10+SOC single point with band energies (12 atoms, 18 k-points, bands at 18 k-points): 28 s on 16 vCPUs (Intel Xeon).", "Together these used 4.2 vCPU-hours."]}}